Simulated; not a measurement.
{"formula": "CuMgPdF6", "space_group": "P4_2nm", "property": "relaxed structure and formation energy", "method": {"name": "r²SCAN", "program": "dft", "known_error": "On oxides and halides in our tests, it missed measured formation enthalpies by 0.07 eV per atom and volumes by 1% on average. Its competing phases and elements may have used any of our builds. Put on one zero, their energies agreed within 0.13 meV per atom in nine of ten, but about one magnetic run in fifty ended in another state."}, "notes": ["A learned potential took the relaxation's first steps, and DFT finished it. No distortion of lower symmetry was looked for, except any that an order of spins or orbitals brings, so the crystal may be unstable against one.", "The hull is built from a list of measured and predicted phases of these elements, in the same method. Most of those were relaxed by a learned potential and then loosely by DFT, which in a few left the potential's cell as it was.", "In our tests the cohesive energies of 22 transition metals missed by 0.4 eV per atom on average, and a compound carries its elements' errors in proportion.", "A label such as F1 counts that element's sites, in the structure's order.", "Our list of phases has no other structure of this formula, so none was compared.", "r²SCAN can choose the wrong magnetic order, or give one to a crystal that really has none."], "caution": "Some of these results are doubtful; see the notes after them.", "values": {"formation_energy_eV_per_atom": -2.321, "energy_above_hull_meV_per_atom": 39, "cohesive_energy_eV_per_atom": 3.99, "band_gap_eV": 0.78, "gap_is_direct": false, "least_direct_gap_eV": 0.9, "density_g_per_cm3": 4.74, "volume_Å3_per_atom": 11.99, "magnetic_order": "antiferromagnetic", "kind_of_order_is_decided_in_this_method": false, "net_moment_μB_per_formula_unit": 0.0, "dimensions_of_bonding": 3, "is_polar": true, "nearest_neighbours_Å": {"Cu–F": 1.93, "Mg–F": 1.96, "Pd–F": 2.11}, "neighbours": {"Cu": "6 F (2 at 1.93, 2 at 2.06 and 2 at 2.09 Å) [CuF₆ octahedron, angles 72 to 102°]", "Mg": "6 F (2 at 1.96, 2 at 1.99 and 2 at 2.07 Å) [MgF₆ octahedron, angles 76 to 99°]", "Pd": "6 F (2 at 2.11, 2 at 2.17 and 2 at 2.22 Å) [PdF₆ octahedron, angles 79 to 101°]", "F1": "1 Mg at 1.99 Å, 1 Cu at 2.09 Å and 1 Pd at 2.11 Å", "F2": "1 Cu at 1.93 Å, 1 Mg at 2.07 Å and 1 Pd at 2.22 Å", "F3": "1 Mg at 1.96 Å, 1 Cu at 2.06 Å and 1 Pd at 2.17 Å"}, "shortest_distances_of_other_pairs_Å": {"Cu–Pd": 3.21, "Mg–Pd": 3.23, "Cu–Mg": 3.25}, "lowest_mixture_of_other_formulas": [{"formula": "CuF2", "space_group": "P2_1/c", "share_of_atoms": 0.333, "formation_energy_eV_per_atom": -1.833, "structure_is_from": "the Materials Project"}, {"formula": "MgF2", "space_group": "P4_2/mnm", "share_of_atoms": 0.333, "formation_energy_eV_per_atom": -3.835, "structure_is_from": "the Materials Project"}, {"formula": "PdF2", "space_group": "Pa-3", "share_of_atoms": 0.333, "formation_energy_eV_per_atom": -1.412, "structure_is_from": "the Materials Project"}], "energy_above_that_mixture_meV_per_atom": 39}, "structure": {"cell": {"a": 4.722, "c": 9.682}, "sites": [["Cu", "2a", 0, 0, 0], ["Mg", "2a", 0, 0, 0.3354], ["Pd", "2a", 0, 0, 0.6689], ["F", "4c", 0.1841, 0.1841, 0.174], ["F", "4c", 0.2108, 0.2108, 0.4919], ["F", "4c", 0.2071, 0.2071, 0.8419]], "relaxed_in": "r²SCAN", "before_relaxation": {"source": "a calculated one from the Alexandria database", "space_group": "P4_2nm", "cell": {"a": 4.808, "c": 9.76}, "sites": [["Cu", "2a", 0, 0, 0], ["Mg", "2a", 0, 0, 0.3338], ["Pd", "2a", 0, 0, 0.6666], ["F", "4c", 0.1853, 0.1853, 0.17], ["F", "4c", 0.202, 0.202, 0.4886], ["F", "4c", 0.205, 0.205, 0.8401]]}}, "notes_on_the_results": {"notes": ["Through its 6 F, Cu shares edges with 1 Mg and 1 Pd, and corners with 4 Mg and 4 Pd. Through its 6 F, Mg shares edges with 1 Cu and 1 Pd, and corners with 4 Cu and 4 Pd. Through its 6 F, Pd shares edges with 1 Cu and 1 Mg, and corners with 4 Cu and 4 Mg.", "The formation energy is relative to fcc Cu, hcp Mg, fcc Pd (ferromagnetic in r²SCAN, unlike the real metal; the moments lower that metal by about 10 meV per Pd atom) and F₂ molecules.", "The PdF₂ in the mixture lies 2 meV per atom below its usual form, which is in space group P4_2/mnm (COD 2310524).", "The magnetic order is undecided, since the lowest states are too close to rank with confidence.", "The band gap is indirect, from R to M. The least direct gap lies at a point near k = (0.31, 0.31, 0.08). Here k is in the reciprocal axes of the conventional cell.", "Without a U, the gap in r²SCAN of a compound with moments on an open d shell can be several times too narrow."]}, "run_times": {"relaxation_and_ground_state": ["The learned potential PET-MAD, first guess at the structure, which DFT may not use (18 atoms): 12 s on 4 vCPUs (AMD EPYC).", "r²SCAN single point, 13 runs (18 atoms): from 13 s (100 k-points, light settings) to 40 s (192 k-points, spin-polarised) on 4 vCPUs (AMD EPYC), summing to 6.2 min.", "r²SCAN single point, 11 runs (spin-polarised): from 14 s (36 atoms, 75 k-points, light settings) to 32 s (36 atoms, 54 k-points, light settings) on 16 vCPUs (AMD EPYC), summing to 3.6 min.", "r²SCAN relaxation, 3 runs (18 atoms, 100 k-points, spin-polarised): from 16 s to 22 s (both of those: 5 steps) on 16 vCPUs (AMD EPYC), summing to 58 s.", "r²SCAN single point with band energies, 2 runs (18 atoms, 192 k-points, spin-polarised): 26 s (bands at 33 k-points) and 38 s (bands at 104 k-points) on 16 vCPUs (AMD EPYC).", "Together these used 1.9 vCPU-hours."]}}